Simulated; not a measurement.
{"formula": "AgMg2GaTe4", "space_group": "I-42m", "property": "Seebeck coefficient against doping and temperature", "of": {"carriers": "holes"}, "method": {"name": "Boltzmann equation at a constant relaxation time, on r²SCAN's bands with spin–orbit coupling and without rVV10", "program": "The DFT code and BoltzTraP2 26.3.1"}, "notes": ["BoltzTraP2 interpolated the bands from 161 k-points that symmetry leaves distinct, and misses further points near the edges by about 2 meV.", "Each mass is that of one parabolic band with as many holes and the same conductivity or Seebeck coefficient.", "The values without an axis are for grains of all orientations side by side.", "While one sign of carrier conducts, the coefficient depends on how the relaxation time changes with energy, and not on its length. The second set of values has scattering in proportion to the density of states, which in doped crystals missed measurements by more, nearly always falling short, and sometimes had the wrong sign.", "The highest power factor is sought among the dopings of 10¹⁷ to 10²¹ per cm³ that give the coefficient the carriers' own sign, and leave the Fermi level within 0.5 eV of the gap.", "Doping only moves the Fermi level in the static crystal's bands, which is crude at 10²¹ per cm³. Phonon drag and polarons are left out, and whether the crystal can be so doped or so heated isn't calculated.", "The remaining notes are on the crystal's structure and ground state.", "r²SCAN+rVV10 puts Cu's and Ag's filled d levels too high, so such a compound's gap is typically 0.6 to 1.1 eV too narrow, and can close.", "With spin–orbit coupling a gap in r²SCAN+rVV10 is usually too narrow, so it needn't be nearer the real one than the gap without."], "caution": "Some of these results are doubtful; see the notes after them.", "structure": {"cell": {"a": 6.403, "c": 12.398}, "sites": [["Ag", "2a", 0, 0, 0], ["Mg", "4d", 0, 0.5, 0.25], ["Ga", "2b", 0, 0, 0.5], ["Te", "8i", 0.2383, 0.2383, 0.3792]], "relaxed_in": "r²SCAN+rVV10", "starting_structure": "a calculated one from the Alexandria database"}, "values": {"net_doping_per_cm3": [1e+18, 1e+19, 1e+20, 1e+21], "seebeck_coefficient_microvolt_per_K": {"300 K": [477, 289, 139, 44], "600 K": [604, 408, 223, 82], "900 K": [669, 471, 279, 112]}, "seebeck_coefficient_with_scattering_by_density_of_states_microvolt_per_K": {"300 K": [364, 182, 71, 5], "600 K": [500, 305, 137, 18], "900 K": [574, 377, 191, 40]}, "seebeck_coefficient_by_axis_microvolt_per_K": {"a": {"300 K": [493, 303, 141, 42], "600 K": [608, 411, 224, 78], "900 K": [668, 470, 277, 108]}, "c": {"300 K": [450, 265, 133, 47], "600 K": [596, 401, 223, 89], "900 K": [670, 473, 282, 119]}}, "conductivity_over_relaxation_time_1e18_per_ohm_m_s": {"300 K": [0.039, 0.38, 3.5, 26], "600 K": [0.033, 0.33, 3.2, 24], "900 K": [0.028, 0.28, 2.7, 21]}, "conductivity_over_relaxation_time_by_axis_1e18_per_ohm_m_s": {"a": {"300 K": [0.036, 0.36, 3.6, 27], "600 K": [0.033, 0.33, 3.2, 24], "900 K": [0.028, 0.28, 2.7, 21]}, "c": {"300 K": [0.045, 0.42, 3.3, 26], "600 K": [0.033, 0.33, 3.0, 24], "900 K": [0.027, 0.27, 2.6, 21]}}, "undoped_seebeck_coefficient_microvolt_per_K": {"900 K": -378}, "undoped_seebeck_coefficient_with_scattering_by_density_of_states_microvolt_per_K": {"900 K": -662}, "undoped_seebeck_coefficient_by_axis_microvolt_per_K": {"a": {"900 K": -426}, "c": {"900 K": -256}}, "undoped_conductivity_over_relaxation_time_1e18_per_ohm_m_s": {"900 K": 0.00034}, "undoped_conductivity_over_relaxation_time_by_axis_1e18_per_ohm_m_s": {"a": {"900 K": 0.00037}, "c": {"900 K": 0.00029}}, "undoped_carriers_of_each_sign_per_cm3": {"900 K": 3900000000000000.0}, "fermi_level_below_the_valence_band_top_eV": {"300 K": [-0.07, -0.01, 0.08, 0.27], "600 K": [-0.21, -0.09, 0.04, 0.25], "900 K": [-0.39, -0.21, -0.02, 0.22]}, "conductivity_mass_in_electron_masses": {"300 K": [0.72, 0.74, 0.8, 1.1], "600 K": [0.85, 0.85, 0.89, 1.2], "900 K": [1.0, 1.0, 1.1, 1.4]}, "seebeck_mass_in_electron_masses": {"300 K": [0.88, 0.93, 1.2, 1.5], "600 K": [1.2, 1.2, 1.3, 1.4], "900 K": [1.3, 1.3, 1.3, 1.4]}, "highest_power_factor_over_relaxation_time_1e10_W_per_m_K2_s": {"300 K": 7.0, "600 K": 19, "900 K": 29}, "doping_at_that_power_factor_per_cm3": {"300 K": 2e+20, "600 K": 4e+20, "900 K": 5e+20}, "seebeck_coefficient_at_that_power_factor_microvolt_per_K": {"300 K": 108, "600 K": 137, "900 K": 160}, "gap_of_these_bands_eV": 1.58}, "ground_state": {"method": "r²SCAN+rVV10", "program": "dft", "energy_above_hull_meV_per_atom": 15, "magnetic_order": "none"}, "notes_on_the_results": {"notes": ["The bands have a gap of 1.58 eV, against a gap of 1.78 eV without spin–orbit coupling.", "Within 0.3 eV of their top, the valence bands have maxima at Γ (one valley) and at Γ (one valley, 0.07 eV lower).", "The undoped values hang on the gap, and the coefficient above all on the assumption that electrons and holes have the same relaxation time. At 900 K they hold only for a perfect crystal, since a real one's defects can outnumber so few carriers. At 900 K the coefficient can be tens of μV/K off, since the sums count no state over 18 kT from the Fermi level. At 300 and 600 K the gap is too wide for the sums to give them."], "on_the_method": {"known_error": "In our only tests with gaps over 1 eV in r²SCAN, on three oxides and TiCoSb, whose gaps reach 2.2 eV, it fell short of all 14 measured coefficients, typically by a third."}}, "run_times": {"this_property": ["r²SCAN single point, 2 runs (8 atoms): 10 s (36 k-points) and 12 s (147 k-points) on 4 vCPUs (AMD EPYC).", "r²SCAN single point with band energies, 2 runs (8 atoms, 36 k-points): 8 s (bands at 3 k-points) and 14 s (bands at 39 k-points) on 4 vCPUs (AMD EPYC).", "r²SCAN+SOC single point with band energies, 4 runs (8 atoms, 36 k-points): from 14 s (bands at 16 k-points) to 34 s (bands at 91 k-points) on 16 vCPUs, summing to 1.9 min.", "BoltzTraP2, band interpolation and Boltzmann transport (8 atoms, 12 bands, 161 irreducible k-points): 7 s on 4 vCPUs (AMD EPYC).", "BoltzTraP2, band interpolation and search for valleys (8 atoms, 12 bands, 161 irreducible k-points): 5 s on 4 vCPUs (AMD EPYC).", "Together these used 34 vCPU-minutes."]}}